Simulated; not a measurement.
{"formula": "Ba12Au5In", "space_group": "Immm", "property": "magnetic ground state among collinear orders", "method": {"name": "r²SCAN", "program": "dft", "known_error": "On metals with no moment on V to Ni or in an f shell in our tests, it told rightly whether a magnet has a net moment or is an antiferromagnet in 4 of 7, gave moments to 7 of 18 that have no magnetic order, and made weak magnets' moments several times too large. Its competing phases and elements may have used any of our builds. Put on one zero, their energies agreed within 0.13 meV per atom in nine of ten, but about one magnetic run in fifty ended in another state."}, "notes": ["The moments are spins alone, and a site's is that within a sphere whose radius is about 0.4 of its atom's shortest bond.", "A label such as Au1 counts that element's sites, in the structure's order.", "The values with spin–orbit coupling rest on a further run, with no atom moved and the spins started along c. All the others leave it out.", "The polarisation is averaged over about 0.1 eV.", "r²SCAN can give a metal moments that are too large, or that the real one lacks, and can choose the wrong order."], "caution": "Some of these results are doubtful; see the notes after them.", "structure": {"cell": {"a": 10.852, "b": 11.605, "c": 11.973}, "sites": [["Ba", "8l", 0, 0.1775, 0.231], ["Ba", "8m", 0.3127, 0, 0.3388], ["Ba", "8n", 0.2839, 0.1729, 0], ["Au", "2a", 0, 0, 0], ["Au", "4g", 0, 0.334, 0], ["Au", "4j", 0.5, 0, 0.1232], ["In", "2c", 0.5, 0.5, 0]], "relaxed_in": "r²SCAN", "starting_structure": "a calculated one from the Alexandria database"}, "values": {"magnetic_order": "ferrimagnetic", "kind_of_order_is_decided_in_this_method": true, "net_moment_μB_per_formula_unit": 0.02, "magnetisation_T": 0.0, "site_moments_μB": {"Au1": 0.03, "Au2": 0.06}, "spin_polarisation_at_fermi_level_percent": 0, "with_spin_orbit": {"net_spin_moment_μB_per_formula_unit": 0.75}, "without_it_on_the_same_k_points": {"net_spin_moment_μB_per_formula_unit": 0.62}, "list_of_orders": [{"order": "parallel spins", "energy_meV_per_magnetic_atom": 0}, {"order": "no moments", "energy_meV_per_magnetic_atom": 35}]}, "ground_state": {"method": "r²SCAN", "program": "dft", "energy_above_hull_meV_per_atom": 24}, "notes_on_the_results": {"notes": ["By their coarse meshes of k-points, the list's energies can be several meV off.", "The sites' moments are largely cancelled by an opposed spin that is spread over the other atoms and between them.", "This is the lowest state found from two collinear starts. The list's distances and energies, per magnetic atom, are from rougher runs with fewer k-points, on the structure relaxed from parallel spins. With the two compared states relaxed and with the full k-points, the best other state whose large spins aren't parallel lies 29 meV per magnetic atom higher. The atoms that count as magnetic here are 3/5 of the Au.", "Its states at the Fermi level have no value with spin–orbit coupling, since the ground state and the further runs with it and without it don't all have the same net moment, which may or may not be the coupling's doing."]}}